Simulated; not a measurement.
{"reaction": "HfCl4(thf) → HfCl4 + THF", "what": "Loss of thf from tetrachloro(tetrahydrofuran)hafnium as a neutral molecule, in the gas", "ligands": {"thf": "tetrahydrofuran"}, "about": "Each species is calculated as one uncharged molecule in vacuum, in its lowest form found, whatever its form in a real solid, liquid or vapour. Molecules are chosen to fill series, and some have never been made.", "series": ["Loss of thf from MCl4(thf) as a neutral molecule, in the gas", "Loss of L from HfCl4L as a neutral molecule, in the gas", "Loss of thf from Hf(thf)Z4 as a neutral molecule, in the gas"], "method": {"program": "The DFT code, in Gaussian basis sets, with all electrons and scalar relativity (X2C).", "structures": "Shapes, conformers and spins were searched with the learned potential OrbMol-v2. The lowest few of each spin were then relaxed in PBE0-D3(BJ), which also gave the harmonic vibrations. That used x2c-TZVPPall on C and H, and the energies' basis on other atoms.", "energies": "Single points on those structures, each with a search for lower electronic states, in x2c-TZVPPall (quadruple zeta from K on) with added diffuse functions, and with no counterpoise correction. Open shells are unrestricted, and so is a singlet where that lowers it. Each species has the spin that is lowest in ωB97M-V, which is the main method. ωB97M(2) is a double hybrid.", "CCSD(T)": "On restricted Hartree–Fock orbitals, in x2c-TZVPPall, plus MP2's change on going to x2c-QZVPPall with added diffuse functions. Hf to Hg instead have cc-pwCVTZ-PP and cc-pwCVQZ-PP, with core potentials. The valence is correlated, with any shells just under it, and the rest is frozen. It isn't extrapolated to a complete basis.", "thermal_terms": "An ideal gas at 1 bar, of rigid rotors with PBE0-D3(BJ)'s unscaled harmonic vibrations. The entropy of modes under about 100 cm⁻¹ is damped by Grimme's formula. Only one conformer counts, so entropies and free energies of floppy molecules are rough. All the methods share these terms, and the spin–orbit shift.", "charges_and_bond_orders": "Intrinsic charges and spin populations come from the DFT code's own form of intrinsic atomic orbitals, and bond orders are Wiberg–Mayer indices in similar orbitals.", "spin_orbit_coupling": "Its shift is that of self-consistent two-component PBE0, in a triple-zeta basis with spin–orbit core potentials on heavy atoms. A light degenerate radical has its first-order lowering instead, and a free F, Cl or Br atom has its hydride's shift plus that lowering (an atom's from the DFT code's built-in PBE atom)."}, "check_against_measurements": "This reaction counts as unchecked, as the check had too few cases like it. On 25 measured binding enthalpies of neutral ligands (mostly CO on transition metals, and amines and ethers on group 13), ωB97M-V is off by a mean of 13 kJ/mol (12%), and misses the marks that were set beforehand.", "check_of_the_search": "Of 139 random reactions that were searched again, with 2.5 times the effort and other random starts, 0 of 263 species and 2 of 32 saddles came out over 4 kJ/mol lower. The largest fall in a barrier was 41 kJ/mol (13%). The reaction enthalpies moved by a mean of 0.1 kJ/mol (0.04%). That leaves out 1 whose repeat hadn't ended.", "products_less_reactants": {"enthalpy_at_298_K_kJ_per_mol": {"ωB97M-V": 93.6, "PBE0-D3(BJ)": 83.2, "r²SCAN-D4": 84.8, "ωB97M(2)": 95.6, "CCSD(T)": 94.8}, "agreement": "The 5 values agree on its sign. They span 12 kJ/mol, or 13% of ωB97M-V's.", "its_parts_kJ_per_mol": {"ωB97M-V electronic energy": 101.2, "spin–orbit shift": -0.3, "PBE0-D3(BJ) zero-point energy": -6.5, "heating to 298 K": -0.8}, "PBE0-D3(BJ)_entropy_at_298_K_J_per_mol_K": 159, "ωB97M-V_Gibbs_energy_at_1_bar_kJ_per_mol": {"298 K": 46, "500 K": 13, "700 K": -19}, "D3(BJ)_dispersion's_part_of_PBE0's_value_kJ_per_mol": 21.6}, "the_broken_bond_in_PBE0-D3(BJ)": {"ligand": "thf", "distances_Å": {"Hf–O": 2.288}, "bond_order": 0.31, "relaxed_force_constant_N_per_m": 85, "ligand's_intrinsic_charge_e": 0.18, "ligand's_Bader_charge_e": 0.06, "electronic_energy_to_part_the_unrelaxed_fragments_kJ_per_mol": 132, "their_relaxation_afterwards_kJ_per_mol": {"the rest": -37, "the ligand": -4}}, "ceilings_on_the_rate": {"method": "A rough ceiling, as no path was searched: the equilibrium constant, times the rate at which the two products would rejoin if every collision of hard spheres 5 Å across did so, and at most kT/h. A barrier to rejoining, a change of spin or the need to line up makes the real rate lower, perhaps by powers of ten. It's the forward rate alone, in the high-pressure limit, so a small molecule at a reactor's pressure can be far slower, and a surface far faster. The rates aren't checked against measurements, and an error of 10 kJ/mol changes one 8-fold at 300 °C. The methods share their entropies, whose error can be tenfold too, and isn't in the spread.", "200 °C": {"log10_of_the_rate_per_s": {"ωB97M-V": 7.8, "PBE0-D3(BJ)": 8.9, "r²SCAN-D4": 8.7, "ωB97M(2)": 7.5, "CCSD(T)": 7.6}, "spread_across_methods_in_powers_of_ten": 1.4, "in_ωB97M-V": {"set_by": "the products' parting", "ΔH_kJ_per_mol": 91, "log10_of_the_prefactor_of_exp(−ΔH/RT)_per_s": 17.8}}, "300 °C": {"log10_of_the_rate_per_s": {"ωB97M-V": 9.5, "PBE0-D3(BJ)": 10.5, "r²SCAN-D4": 10.4, "ωB97M(2)": 9.4, "CCSD(T)": 9.4}, "spread_across_methods_in_powers_of_ten": 1.1, "in_ωB97M-V": {"set_by": "the products' parting", "ΔH_kJ_per_mol": 89, "log10_of_the_prefactor_of_exp(−ΔH/RT)_per_s": 17.7}}, "400 °C": {"log10_of_the_rate_per_s": {"ωB97M-V": 10.8, "PBE0-D3(BJ)": 11.6, "r²SCAN-D4": 11.5, "ωB97M(2)": 10.6, "CCSD(T)": 10.7}, "spread_across_methods_in_powers_of_ten": 1.0, "in_ωB97M-V": {"set_by": "the products' parting", "ΔH_kJ_per_mol": 88, "log10_of_the_prefactor_of_exp(−ΔH/RT)_per_s": 17.6}}}, "species": [{"species": "HfCl4(thf)", "name": "tetrachloro(tetrahydrofuran)hafnium", "formula": "C4H8Cl4HfO", "spin": "singlet", "starts_relaxed": {"by the learned potential": 40, "by DFT, until clearly higher": 2}, "in_PBE0-D3(BJ)": {"bonds_to_the_centre": [{"ligand": "Cl", "count": 3, "distances_Å": {"Hf–Cl": 2.339}, "bond_order": 0.98, "relaxed_force_constant_N_per_m": 218, "ligand's_intrinsic_charge_e": -0.36}, {"ligand": "Cl", "count": 1, "distances_Å": {"Hf–Cl": 2.352}, "bond_order": 0.95, "relaxed_force_constant_N_per_m": 204, "ligand's_intrinsic_charge_e": -0.38}, {"ligand": "thf", "count": 1, "distances_Å": {"Hf–O": 2.288}, "bond_order": 0.31, "relaxed_force_constant_N_per_m": 85, "ligand's_intrinsic_charge_e": 0.18}], "angles_degrees": {"Cl–Hf–Cl": [96, 97, 118, 119], "Cl–Hf–O": [82, 83, 84, 178]}, "centre's_charge_e": {"intrinsic": 1.24, "Bader": 2.5}, "dipole_moment_D": 6.99, "highest_filled_level_eV": -8.63, "orbital_gap_eV": 7.06, "zero_point_energy_kJ_per_mol": 326.3, "entropy_at_298_K_J_per_mol_K": 507, "strongest_harmonic_infrared_bands_[cm⁻¹,km/mol]": [[138, 28], [348, 43], [368, 236], [891, 117], [1058, 69]], "atoms_Å": "Hf 0.000 0.000 0.000; Cl 0.833 -1.973 0.939; Cl 0.783 0.643 -2.122; Cl -2.042 -0.859 -0.723; Cl -0.855 1.650 1.422; C 4.339 1.215 0.690; C 3.674 2.460 0.120; C 2.246 2.304 0.589; O 2.018 0.869 0.642; C 3.276 0.164 0.475; H 4.545 1.339 1.755; H 5.271 0.955 0.188; H 4.117 3.390 0.473; H 3.716 2.449 -0.971; H 2.083 2.692 1.595; H 1.515 2.742 -0.088; H 3.288 -0.652 1.192; H 3.303 -0.242 -0.539"}}, {"species": "HfCl4", "name": "hafnium tetrachloride", "formula": "Cl4Hf", "spin": "singlet", "starts_relaxed": {"by the learned potential": 16, "by DFT, until clearly higher": 3}, "in_PBE0-D3(BJ)": {"bonds_to_the_centre": [{"ligand": "Cl", "count": 4, "distances_Å": {"Hf–Cl": 2.302}, "bond_order": 1.08, "relaxed_force_constant_N_per_m": 263, "ligand's_intrinsic_charge_e": -0.31}], "angles_degrees": {"Cl–Hf–Cl": [109, 110]}, "centre's_charge_e": {"intrinsic": 1.23, "Bader": 2.42}, "dipole_moment_D": 0.0, "highest_filled_level_eV": -9.7, "orbital_gap_eV": 7.6, "zero_point_energy_kJ_per_mol": 12.5, "entropy_at_298_K_J_per_mol_K": 368, "strongest_harmonic_infrared_bands_[cm⁻¹,km/mol]": [[103, 8], [397, 250]], "atoms_Å": "Hf 0.000 0.000 0.000; Cl 0.549 -2.233 0.125; Cl 0.094 0.694 -2.193; Cl 1.488 1.227 1.257; Cl -2.131 0.312 0.813"}}, {"species": "THF", "name": "tetrahydrofuran", "formula": "C4H8O", "smiles": "C1CCOC1", "spin": "singlet"}], "run_times": ["search over shapes, conformers and spins, with the learned potential OrbMol-v2, 3 runs (5 to 18 atoms): 16 to 145 s each on 4 vCPUs (AMD EPYC).", "PBE0-D3(BJ) relaxations and vibrations, in the DFT code (18 atoms): 341 s on 8 vCPUs (AMD EPYC).", "single points in four functionals, with PBE0's charges and bond orders, in the DFT code (18 atoms): 123 s on 8 vCPUs (AMD EPYC).", "PBE0-D3(BJ) relaxations and vibrations, in the DFT code, 2 runs (5 to 13 atoms): 22 to 268 s each on 4 vCPUs (AMD EPYC).", "single points in four functionals, with PBE0's charges and bond orders, in the DFT code, 2 runs (5 to 13 atoms): 46 to 47 s each on 4 vCPUs (AMD EPYC).", "PBE0 single points without and with spin–orbit coupling, in the DFT code (18 atoms): 13 s on 8 vCPUs (AMD EPYC).", "CCSD(T) in a triple-zeta basis, and MP2 in a quadruple-zeta one, in the DFT code (18 atoms): 25 s on one H200.", "PBE0 single points without and with spin–orbit coupling, in the DFT code, 2 runs (5 to 13 atoms): 5 to 9 s each on 4 vCPUs (AMD EPYC).", "CCSD(T) in a triple-zeta basis, and MP2 in a quadruple-zeta one, in the DFT code, 2 runs (5 to 13 atoms): 18 to 23 s each on 16 vCPUs (AMD EPYC).", "PBE0-D3(BJ) single points of the two unrelaxed fragments, in the DFT code (5 atoms): 8 s on 8 vCPUs (AMD EPYC)."]}